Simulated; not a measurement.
{"formula": "Cd2Si2AsP3", "space_group": "C2", "property": "band gap", "method": {"name": "HSE06, without phonons or spin–orbit coupling, but for the values that name the coupling", "program": "dft", "known_error": "In our tests on 150 semiconductors to which it gave 1 to 4 eV, HSE06 missed the measured gap by 0.3 eV on average, and was up to about 1 eV too narrow in ionic ones."}, "structure": {"cell": {"a": 12.007, "b": 5.73, "c": 5.77, "beta": 118.15}, "sites": [["Cd", "4c", 0.1289, 0, 0.8714], ["Si", "4c", 0.1271, 0.487, 0.3822], ["As", "2a", 0, 0.7015, 0], ["P", "2b", 0, 0.2859, 0.5], ["P", "4c", 0.2497, 0.2394, 0.2969]], "relaxed_in": "r²SCAN", "starting_structure": "a calculated one from the Open Quantum Materials Database"}, "values": {"band_gap_eV": 1.91, "gap_type": "direct", "valence_top_at": "Γ", "conduction_bottom_at": "Γ", "least_direct_gap_eV": 1.91, "band_gap_with_spin_orbit_eV": 1.9}, "ground_state": {"method": "r²SCAN", "program": "dft", "energy_above_hull_meV_per_atom": 3, "band_gap_eV": 1.53, "magnetic_order": "none"}, "notes_on_the_results": {"notes": ["The gap with spin–orbit coupling is HSE06's, less the 0.01 eV that the coupling takes from the gap in r²SCAN on this structure."]}, "run_times": {"this_property": ["HSE06 single point with band energies (8 atoms, 60 k-points, bands at 5 k-points): 41 s on 16 vCPUs (AMD EPYC).", "r²SCAN+SOC single point with band energies (8 atoms, 60 k-points, with a search for the band edges): 63 s on 16 vCPUs (AMD EPYC).", "Together these used 28 vCPU-minutes.", "Of these, the runs added for a study of the band edges with spin–orbit coupling used 17 vCPU-minutes."]}}